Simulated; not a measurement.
{"formula": "Ca8Ga2Ge", "space_group": "C2/m", "property": "Bader charges", "method": {"name": "r²SCAN, with Bader's analysis of the density", "program": "our DFT code", "known_error": "In our tests on over 100 crystals, our DFT code's and VASP's mean charges of an element differed by 0.01 e in the median, and by about 0.3 e at most, in perchlorates, where our DFT code's match a calculation with all the electrons."}, "notes": ["Sites are numbered by element in the order of the structure's list, and are given only where an element's atoms differ by 0.05 e or more.", "A Bader charge is not an oxidation state: in a salt it's usually smaller, and in an alloy it also counts how the atoms share the space.", "Our own script averages the atoms' charges, and gives any maximum of the density on a bond between two like atoms of a non-metal or metalloid to those atoms.", "Electrons between the atoms, as in an electride, count as an atom's unless the density has a maximum there."], "caution": "The crystal's structure or ground state is in some doubt; see the notes after the results.", "structure": {"cell": {"a": 18.66, "b": 5.22, "c": 7.277, "beta": 108.97}, "sites": [["Ca", "4i", 0.0951, 0, 0.4385], ["Ca", "4i", 0.1651, 0, 0.9605], ["Ca", "4i", 0.2915, 0, 0.6871], ["Ca", "4i", 0.4709, 0, 0.207], ["Ga", "4i", 0.3198, 0, 0.2996], ["Ge", "2a", 0, 0, 0]], "relaxed_in": "r²SCAN", "starting_structure": "a calculated one from the Alexandria database"}, "values": {"mean_charges_e": {"Ca": 1.16, "Ga": -3.11, "Ge": -3.02}, "charges_of_unlike_sites_e": {"Ca1": 1.04, "Ca2": 1.23, "Ca3": 1.15, "Ca4": 1.21}, "mean_basin_volumes_Å3": {"Ca": 19.2, "Ga": 60.5, "Ge": 60.3}}, "ground_state": {"method": "r²SCAN", "program": "our DFT code", "energy_above_hull_meV_per_atom": 40, "magnetic_order": "ferromagnetic", "kind_of_order_is_decided_in_this_method": false}, "notes_on_the_results": {"notes": ["The remaining notes are on the crystal's structure and ground state.", "The magnetic order is undecided, since a rougher run with opposed spins, which are slight within the atomic spheres, ended near or below parallel spins and wasn't followed up. DFT often gives a metal weak moments that the real one lacks, so this one's may not be real."]}, "run_times": {"this_property": ["Our DFT code, r²SCAN single point with Bader charges, 2 runs (11 atoms, 315 k-points, spin-polarised): 77 s to 4.3 min each on 16 vCPUs (AMD EPYC)."]}}